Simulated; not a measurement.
{"formula": "BaSr2Ca2", "space_group": "P4/mbm", "property": "relaxed structure and formation energy", "method": {"name": "r²SCAN", "program": "dft", "known_error": "On alloys and other crystals with few anions or none in our tests, it missed measured formation enthalpies by 0.05 eV per atom and volumes by 1.5% on average. Its competing phases and elements may have used any of our builds. Put on one zero, their energies agreed within 0.13 meV per atom in nine of ten, but about one magnetic run in fifty ended in another state."}, "notes": ["A learned potential took the relaxation's first steps, and DFT finished it. No distortion of lower symmetry was looked for, except any that an order of spins or orbitals brings, so the crystal may be unstable against one.", "The hull is built from a list of measured and predicted phases of these elements, in the same method. Most of those were relaxed by a learned potential and then loosely by DFT, which in a few left the potential's cell as it was.", "The states at the Fermi level are averaged over about 0.1 eV.", "The formation energy is relative to bcc Ba, fcc Sr (ferromagnetic in r²SCAN, unlike the real metal; the moments lower that metal by about 8 meV per Sr atom) and fcc Ca.", "Our list of phases has no other structure of this formula, so none was compared."], "caution": "Some of these results are doubtful; see the notes after them.", "structure": {"cell": {"a": 11.14, "c": 4.386}, "sites": [["Ba", "2a", 0, 0, 0], ["Sr", "4h", 0.1692, 0.6692, 0.5], ["Ca", "4g", 0.3752, 0.8752, 0]], "relaxed_in": "r²SCAN", "before_relaxation": {"source": "a calculated one from the Alexandria database", "space_group": "P4/mbm", "cell": {"a": 11.127, "c": 4.294}, "sites": [["Ba", "2a", 0, 0, 0], ["Sr", "4h", 0.1727, 0.6727, 0.5], ["Ca", "4g", 0.3788, 0.8788, 0]]}}, "values": {"formation_energy_eV_per_atom": 0.046, "energy_above_hull_meV_per_atom": 57, "cohesive_energy_eV_per_atom": 1.91, "band_gap_eV": 0.0, "states_at_fermi_level_per_eV_per_atom": 0.96, "unenhanced_sommerfeld_coefficient_mJ_per_K2_per_mol_of_atoms": 2.26, "density_g_per_cm3": 2.4, "volume_Å3_per_atom": 54.42, "magnetic_order": "ferromagnetic", "kind_of_order_is_decided_in_this_method": true, "net_moment_μB_per_formula_unit": 0.7, "dimensions_of_bonding": 3, "is_polar": false, "nearest_neighbours_Å": {"Sr–Ca": 3.92, "Ba–Ba": 4.39}, "neighbours": {"Ba": "2 Ba at 4.39 Å, 4 Ca at 4.40 Å and 8 Sr at 4.68 Å", "Sr": "6 Ca (2 at 3.92 and 4 at 3.97 Å), 2 Sr at 4.39 Å and 4 Ba at 4.68 Å", "Ca": "6 Sr (2 at 3.92 and 4 at 3.97 Å), 3 Ca (1 at 3.93 and 2 at 4.39 Å) and 2 Ba at 4.40 Å"}, "lowest_mixture_of_other_formulas": [{"formula": "Sr2Ca", "space_group": "P-3m1", "share_of_atoms": 0.554, "formation_energy_eV_per_atom": -0.01, "structure_is_from": "our own calculations"}, {"formula": "Ba13Sr2", "space_group": "P-1", "share_of_atoms": 0.231, "formation_energy_eV_per_atom": -0.022, "structure_is_from": "Alexandria"}, {"formula": "Ca", "share_of_atoms": 0.215}], "energy_above_that_mixture_meV_per_atom": 57}, "notes_on_the_results": {"notes": ["DFT often gives a metal weak moments that the real one lacks, so this one's may not be real.", "In its magnetic order, a distortion shifts atoms by up to 0.09 Å, which is averaged out in the structure that is given."]}, "run_times": {"relaxation_and_ground_state": ["The learned potential PET-MAD, first guess at the structure, which DFT may not use (10 atoms): 15 s on 4 vCPUs (AMD EPYC).", "r²SCAN single point, 6 runs (10 atoms): from 9 s (72 k-points, light settings) to 77 s (96 k-points, spin-polarised, light settings) on 4 vCPUs (AMD EPYC), summing to 4.7 min.", "r²SCAN single point, 5 runs (spin-polarised, light settings): from 12 s (20 atoms, 36 k-points) to 60 s (20 atoms, 48 k-points) on 16 vCPUs (AMD EPYC), summing to 3.1 min.", "r²SCAN relaxation, 6 runs (spin-polarised): from 57 s (10 atoms, 80 k-points, 6 steps) to 2.1 min (20 atoms, 108 k-points, 3 steps) on 16 vCPUs (AMD EPYC), summing to 8.1 min.", "r²SCAN relaxation, 3 runs (10 atoms, spin-polarised): from 5.1 min (80 k-points, 4 steps) to 13 min (80 k-points, 7 steps) on 16 vCPUs (AMD EPYC), summing to 24 min.", "r²SCAN single point with band energies (10 atoms, 192 k-points, bands at 73 k-points, spin-polarised): 55 s on 16 vCPUs (AMD EPYC).", "Together these used 10 vCPU-hours."]}}